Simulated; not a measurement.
{"formula": "Y3AlTe", "space_group": "C2/m", "property": "orbital make-up of the electronic states", "method": {"name": "r²SCAN+rVV10, with Löwdin's projections of the states", "program": "our DFT code", "known_error": "In our tests on 61 crystals, our DFT code and VASP agreed within 0.05 eV on a centre and 1 point on a share nine times in ten, but another choice of orbitals often changes a share by 10 to 60% of itself, and typically moves a centre by 0.1 eV, or by 0.3 for an early metal's d and 0.7 for a metal's p."}, "notes": ["Our DFT code projects the states on free atoms' orbitals, made orthogonal by Löwdin's method, and our own script averages over energy, so counts and shares are approximate.", "A shell's centre is the mean energy of the middle 80% of its filled states, over all its element's atoms, and its marks are the means around their 10% and 90% points. Its count includes its share of the bonds, so a formally empty shell has one too.", "Energies are from the Fermi level, and states are counted down to −17 eV. A shell may have gaps between its marks, so its centre is a mean and needn't be a level. Weight in a distant band can pull a mark far out, and the centre too.", "Densities of states are of both spins, and are converged to about 5%, except beside narrow peaks and in dips. Those at the Fermi level are averaged over about 0.1 eV, so beside a steep edge they take in its tail.", "The rest of the states lies in shells that aren't named, such as most elements' outer s, or in no orbital, as between the atoms. Most metals' empty p shells aren't projected on, so their neighbours' counts and shares take in part of that weight.", "The d shell of Y is wide enough to take in part of the neighbours' states, so its weight in the filled states and at the Fermi level can be too high.", "These states are calculated without spin–orbit coupling, which would split Te 5p."], "caution": "The crystal's structure or ground state is in some doubt; see the notes after the results.", "structure": {"cell": {"a": 13.62, "b": 4.364, "c": 11.793, "beta": 124.92}, "sites": [["Y", "4i", 0.0299, 0, 0.1717], ["Y", "4i", 0.2028, 0, 0.6028], ["Y", "4i", 0.2904, 0, 0.1367], ["Al", "4i", 0.3816, 0, 0.938], ["Te", "4i", 0.4375, 0, 0.6168]], "relaxed_in": "r²SCAN+rVV10", "starting_structure": "a calculated one from the Alexandria database"}, "values": {"filled_shells": {"Y 4d": {"electrons_per_atom": 2.1, "centre_eV": -1.64, "lower_mark_eV": -5.2, "upper_mark_eV": -0.2}, "Al 3p": {"electrons_per_atom": 2.6, "centre_eV": -1.59, "lower_mark_eV": -4.0, "upper_mark_eV": -0.5}, "Te 5s": {"electrons_per_atom": 1.6, "centre_eV": -12.33, "lower_mark_eV": -12.6, "upper_mark_eV": -11.5}, "Te 5p": {"electrons_per_atom": 4.5, "centre_eV": -4.06, "lower_mark_eV": -5.0, "upper_mark_eV": -2.7}}, "states_at_the_fermi_level_per_eV_per_atom": 0.47, "mean_states_per_eV_per_atom_in_ranges_from_the_fermi_level": {"−1.5 to 0 eV": 0.77, "−0.3 to 0 eV": 0.7, "0 to 0.3 eV": 0.54, "0 to 1.5 eV": 0.78}, "shares_at_the_fermi_level_percent": {"Y 4d": 78, "Al 3p": 9, "Te 5p": 3, "the rest": 9}, "states_at_the_fermi_level_per_eV_per_atom_of_its_element": {"Y 4d": 0.61, "Al 3p": 0.22, "Te 5s": 0.006, "Te 5p": 0.061}}, "ground_state": {"method": "r²SCAN+rVV10", "program": "our DFT code", "energy_above_hull_meV_per_atom": 105, "magnetic_order": "antiferromagnetic"}, "notes_on_the_results": {"notes": ["Within 1.5 eV of the Fermi level the density of states, per eV and atom and averaged over about 0.1 eV, is highest (1.17) at −0.60 eV. It stays above half of that from −1.23 to −0.08 eV. Within 1.5 eV of the Fermi level it is lowest (0.46) at +0.05 eV.", "The remaining notes are on the crystal's structure and ground state.", "Only some starts reach its moments, and DFT often gives such a metal moments that the real one lacks, so this one's may not be real."]}, "run_times": {"this_property": ["Our DFT code, r²SCAN+rVV10 single point with density of states (20 atoms, 128 k-points, 540-point k-mesh for the density of states, spin-polarised): 3.5 min on 16 vCPUs (AMD EPYC)."]}}